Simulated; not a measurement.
{"formula": "FeNi5Rh4", "space_group": "C2/m", "property": "magnetic ground state among collinear orders", "method": {"name": "r²SCAN", "program": "dft", "known_error": "On metals of V to Ni other than oxides and halides in our tests, it told rightly whether a magnet has a net moment or is an antiferromagnet in 82 of 96, made strong magnets' net moments 14% too large on average, and gave moments to 13 of 22 that have no magnetic order. Its competing phases and elements may have used any of our builds. Put on one zero, their energies agreed within 0.13 meV per atom in nine of ten, but about one magnetic run in fifty ended in another state."}, "notes": ["The moments are spins alone, and a site's is that within a sphere whose radius is about 0.4 of its atom's shortest bond.", "A label such as Ni1 counts that element's sites, in the structure's order.", "Moments that are too large can reverse the polarisation's sign, as they do in iron.", "r²SCAN puts the magnetic metals Cr, Fe and Co too low in energy beside many of their compounds, so one that has been made can seem unstable, most of all where that element is among its competing phases.", "In our tests r²SCAN made most magnetic metals' net moments too large, a few by over half. A weak moment can be several times too large, and even a large one may not be real."], "caution": "Some of these results are doubtful; see the notes after them.", "structure": {"cell": {"a": 13.241, "b": 3.658, "c": 5.171, "beta": 102.55}, "sites": [["Fe", "2a", 0, 0, 0], ["Ni", "2c", 0, 0, 0.5], ["Ni", "4i", 0.2002, 0, 0.5984], ["Ni", "4i", 0.4004, 0, 0.2075], ["Rh", "4i", 0.1997, 0, 0.0994], ["Rh", "4i", 0.4032, 0, 0.6949]], "relaxed_in": "r²SCAN", "starting_structure": "a calculated one from the Alexandria database"}, "values": {"magnetic_order": "ferromagnetic", "kind_of_order_is_decided_in_this_method": true, "net_moment_μB_per_formula_unit": 10.64, "magnetisation_T": 1.01, "site_moments_μB": {"Fe": 3.26, "Ni1": 0.91, "Ni2": 0.96, "Ni3": 0.9, "Rh1": 0.84, "Rh2": 0.81}, "spin_polarisation_at_fermi_level_percent": -52, "list_of_orders": [{"order": "parallel spins", "energy_meV_per_magnetic_atom": 0}, {"order": "spins opposed in none of the Fe–Fe pairs at 3.66 Å, none at 5.17 Å and half at 6.87 Å", "energy_meV_per_magnetic_atom": 26}, {"order": "spins opposed in all of the Fe–Fe pairs at 3.66 Å, all at 5.17 Å and half at 6.87 Å", "energy_meV_per_magnetic_atom": 50}, {"order": "spins opposed in none of the Fe–Fe pairs at 3.66 Å, none at 5.17 Å and all at 6.87 Å", "energy_meV_per_magnetic_atom": 50}]}, "ground_state": {"method": "r²SCAN", "program": "dft", "energy_above_hull_meV_per_atom": 35}, "notes_on_the_results": {"notes": ["By their coarse meshes of k-points, the list's energies can be several meV off.", "The polarisation is averaged over about 0.1 eV, and is negative since it favours the minority spin.", "This is the lowest state found from ten collinear starts. The list's distances and energies, per Fe or Ni atom, are from rougher runs with fewer k-points, on the structure relaxed from parallel spins. With the two compared states relaxed and with the full k-points, the best other state of short period (spins opposed in none of the pairs at 3.66 Å, none at 5.17 Å and all at 6.87 Å) lies 46 meV per Fe or Ni atom higher. An order that turns over less often, as with two layers up and two down, or unevenly, as with one spin in four, lies closer to parallel spins, at +26 meV per Fe or Ni atom in the rougher runs, but isn't counted as the best other state. The list leaves out further states, from +76 up.", "The ground state leaves out spin–orbit coupling, which is strong on Rh, and can change or remove the moments, and with them the order and any gap."]}}